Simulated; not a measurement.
{"formula": "CoFeRhSe4", "space_group": "P4_122", "property": "effective masses", "method": {"name": "r²SCAN without spin–orbit coupling or phonons, as the bare bands' conductivity masses, averaged over each edge's carriers at 300 K", "program": "The DFT code and BoltzTraP2 26.3.1", "known_error": "Our tests don't cover masses that fail their checks, or that are from a gap under 0.1 eV."}, "notes": ["Carrier masses, by BoltzTraP2 on the DFT code's bands in r²SCAN without spin–orbit coupling, whose gap is 0.08 eV. They are averaged over the carriers in all of a band edge's valleys at 300 K, with one relaxation time. The figures in these notes are only a guide, and aren't given as values.", "The remaining notes are on the crystal's structure and ground state.", "r²SCAN's large moments can open a gap in a chalcogenide or pnictide of Fe, Co or Ni that is really a metal, as FeSe is, though a real gap may also be over twice as wide.", "r²SCAN can choose the wrong magnetic order, or give one to a crystal that really has none."], "caution": "Some of these results are doubtful; see the notes after them.", "values": {"electron_mass_mₑ": null, "hole_mass_mₑ": null}, "structure": {"cell": {"a": 7.232, "c": 10.228}, "sites": [["Co", "4a", 0, 0.2435, 0], ["Fe", "4c", 0.2523, 0.2523, 0.375], ["Rh", "4b", 0.5, 0.2421, 0], ["Se", "8d", 0.0175, 0.2406, 0.7654], ["Se", "8d", 0.2424, 0.4706, 0.992]], "relaxed_in": "r²SCAN", "starting_structure": "a calculated one from the Open Quantum Materials Database"}, "ground_state": {"method": "r²SCAN", "program": "dft", "energy_above_hull_meV_per_atom": 41, "magnetic_order": "antiferromagnetic"}, "notes_on_the_results": {"notes": ["Electrons, whose edge lies at M: 0.63 mₑ in the ab plane and 0.89 along c, with a harmonic mean of 0.70. Their density-of-states mass, with all bands and valleys, is 0.95 mₑ. At the edge's own wavevector, the next band of its spin lies 0.05 eV higher. Among the states within 0.1 eV of the edge, that vertical distance falls to zero.", "Holes, whose edge lies at R: 1.22 mₑ in the ab plane and 0.74 along c, with a harmonic mean of 1.00. Their density-of-states mass, with all bands and valleys, is 3.76 mₑ. Two bands of one spin meet at the edge, to within 5 meV.", "With a gap under 0.1 eV the masses are unsure, since a slight error in the levels could close it, or change a light mass greatly."]}, "run_times": {"this_property": ["r²SCAN single point with band energies, 9 runs (28 atoms, 72 k-points, spin-polarised): from 1.8 min (bands at 1 k-point) to 8.4 min (bands at 160 k-points) on 16 vCPUs (Intel Xeon), summing to 55 min.", "BoltzTraP2, band interpolation and Boltzmann transport (28 atoms, 20 bands, 623 irreducible k-points): 12 s on 4 vCPUs (AMD EPYC).", "Together these used 15 vCPU-hours."]}}